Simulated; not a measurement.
{"formula": "Tm", "space_group": "P6_3/mmc", "property": "magnetic moments under pressure", "method": {"name": "r²SCAN, from cells of slightly less and more volume with the shape and atoms relaxed, at 0 K", "program": "our DFT code", "known_error": "In our tests of r²SCAN on three strongly magnetic metals, the net moment's fall with pressure was within 12% of the measured one in two of them, but three times too small in YFe₂, and in 29 crystals whose d ln m/d ln V was 1 or more, another meta-GGA found no magnetic order in half, and typically differed by a factor of two in the rest; none of those tests used our PAW files with 4f in the core."}, "notes": ["The remaining notes are on the crystal's structure and ground state.", "Tm is calculated as trivalent, with its 4f electrons held in the core, so their moment and levels are left out. Its PAW file is pslibrary's, regenerated with an added f projector that was set by agreement with VASP.", "r²SCAN can give a metal moments that are too large, or that the real one lacks, and can choose the wrong order."], "values": {"log_moment_slope_with_log_volume": 0.49, "hydrostatic_bulk_modulus_GPa": 45.3}, "measured": ["The measured bulk modulus is 44.5 GPa (quoted by Wikipedia).", "Crystals usually soften as they warm, so a modulus that is measured at room temperature tends to lie below the true one at 0 K.", "Measured: bulk modulus 45 GPa (293 K, adiabatic)."], "structure": {"cell": {"a": 3.529, "c": 5.669}, "sites": [["Tm", "2c", "1/3", "2/3", 0.25]], "relaxed_in": "r²SCAN", "starting_structure": "a measured one from the Crystallography Open Database"}, "ground_state": {"method": "r²SCAN", "program": "our DFT code", "energy_above_hull_meV_per_atom": 0, "magnetic_order_without_4f_moments": "ferromagnetic"}, "notes_on_the_results": {"notes": ["With 2% less and more volume (steps of 0.02 in ln V), and the shape and atoms relaxed, in the same magnetic order, the pressure changes by +0.93 and −0.88 GPa, which is a bulk modulus of 45.3 GPa. Each 1% of volume changes a by 0.31% and c by 0.38%.", "The integral of the spin density's size, which is 0.61 μB per atom, changes by −0.98% when squeezed and by +0.97% when stretched, so d ln m/d ln V is 0.49. The net moment changes by −0.006 and +0.006 μB per formula unit."]}, "run_times": {"this_property": ["Our DFT code, r²SCAN relaxation in a fixed cell, 5 runs (2 atoms, 4,332 k-points, spin-polarised, 1 step): 11 to 18 s each on 16 vCPUs (AMD EPYC), summing to 64 s."]}}